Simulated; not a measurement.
{"step": "CH3C(CH2)NH2* → CH3C(CH)NH2* + H*", "face": "NiAl(110)", "about": "Part of a network of reactions for the thermal atomic layer deposition of NiAl on itself. The slab was cut from the crystal at rev-vdW-DF2's lattice (a = 2.881 Å), and is 6.2 Å thick, with its lowest 50% of atoms held and Al and Ni outermost. In rev-vdW-DF2 it had the lowest surface energy of 8 endings of 5 low-index faces that aren't polar, each in its smallest cell, at chemical potentials midway between those of the film's equilibria with its two neighbouring solids. In rev-vdW-DF2's tests of this slab with Cl, CO and an adatom, a finer k-mesh than the energies' moved an energy of adsorption by up to 0.02 eV (1.2%), a wider cell (where the site was the same) by 0.01 eV (1.1%), and more held layers by 0.04 eV (2.9%), where the percentages are of those energies' mean size.", "method": "Plane-wave PAW DFT in our DFT code. rev-vdW-DF2 made the structures and vibrations, from starts that learned potentials proposed, and r²SCAN+rVV10, optB88-vdW and RPBE are single points on those structures. optB88-vdW is close kin to rev-vdW-DF2, so their agreement shows little, and RPBE has no dispersion, so it binds large fragments too weakly. A star marks what is adsorbed. Each fragment is alone in its cell on a clean face, where a film that grows is crowded and rough. Energies are electronic, with no zero-point energy unless they say so. The slab is Al32Ni32, with its lowest 32 atoms held, in a cell of 0.94 nm² by 25 Å, with a dipole correction. Its k-mesh is 2×2 shifted for structures and 3×3 for energies, which are extrapolated from a Gaussian smearing of 0.2 eV. Each energy had a search for lower electronic states. rev-vdW-DF2's also tested for a magnet, and the other methods have spin only where it found one. Wavenumbers are with the slab held still, so by the reduced mass the stretch of a bond to one of its atoms is too low, by up to about half where that atom is much the lighter. Reactants and products are each at their lowest found, and apart, from runs that aren't among those timed here. Free molecules and solids were relaxed in rev-vdW-DF2 too, in cells and meshes of their own, and each method has one cutoff for them and the slab. Atoms count as bonded within 1.22 times the sum of their covalent radii plus 0.1 Å, and hollows of different stacking aren't told apart.", "search": "The learned potential PET-MAD began 18 scans and 40 guesses with the bonds half made, and refined the lowest, which it also tried at 24 other places. Another learned potential climbed from 32 copies of the lowest tops. DFT tried 1 of the lowest paths, and a lower one may exist. Moves between sites and conformers are taken to be faster than the step. One calculator jumped between all these structures, which is the likely cause of any warning on its trajectory's energy.", "known_errors": ["Against 15 barriers of small molecules on Ru, Rh, Ir and NiAl, derived from measurements (three are those of functionals that match molecular beams, one of them RPBE), the mean absolute error was 0.41 eV (46% of the mean size) in rev-vdW-DF2, 0.50 (55%) in r²SCAN+rVV10, 0.35 (39%) in optB88-vdW and 0.16 (18%) in RPBE. On average rev-vdW-DF2 put the 7 from the gas 0.56 eV (77%) too low, the 5 splittings on the surface 0.29 eV (31%) too low and the 3 recombinations 0.28 eV (22%) too high. In rev-vdW-DF2, 29 differences between them of over 0.2 eV (0.87 on average) were 58% off, and 86% had the right sign. So rev-vdW-DF2 missed our pass mark (0.2 eV and 25%, with differences under 50% off and 85% right in sign). RPBE met it. Trends between faces are barely tested. No measured case had a halogen, a precursor or a large ligand, or was on Mo or a silicide.", "A random 162 steps were searched again on PET-MAD alone, about three times as hard and from another seed. In rev-vdW-DF2 its top was over 0.1 eV lower (about 14% of a typical barrier) in 24, and that much higher in 11. Only 10 of the lower ones were converged saddles that lead to the products, and those were at most 0.5 eV lower.", "As a test of the program alone, VASP made r²SCAN+rVV10 single points on the same structures for 1099 steps of smaller fragments without spin. Its barriers differed from our DFT code's by a mean 0.004 eV (0.6% of their mean size), and by at most 0.03."], "outcome": "The top is a saddle that was converged on DFT's forces, with a negative curvature along its mode. DFT relaxations from its two sides gave the structures before and after it. Those could stop at 0.05 eV/Å, so either may be a shelf and no true minimum.", "top_above_the_reactants_eV": {"rev-vdW-DF2": 0.68, "r²SCAN+rVV10": 0.46, "optB88-vdW": 0.88, "RPBE": 1.16, "range": "0.70 eV, 88% of their mean size (0.42 eV without RPBE)"}, "top_above_the_free_molecule_eV": {"rev-vdW-DF2": -0.23, "r²SCAN+rVV10": -0.54, "optB88-vdW": -0.09, "RPBE": 1.01, "range": "1.55 eV, 332% of their mean size (0.45 eV without RPBE)", "signs": "differ, but only by RPBE's"}, "reaction_energy_eV": {"rev-vdW-DF2": 0.05, "r²SCAN+rVV10": -0.2, "optB88-vdW": 0.18, "RPBE": 0.53, "range": "0.73 eV, 304% of their mean size (0.38 eV without RPBE)", "signs": "differ"}, "rates": {"about": "By transition-state theory, at kT/h over the highest in free energy of the top and the two sides, with no tunnelling, diffusion or count of equivalent paths. Where two fragments meet, a constant is per site, and is to be multiplied by both coverages. The adsorbate's atoms vibrate harmonically on a rigid slab, with imaginary modes and those under 50 cm⁻¹ raised to that, which understates the entropy of what is loosely bound.", "°C": [200, 300, 400], "forward": {"rev-vdW-DF2_zero_point_change_to_the_top_eV": -0.16, "rev-vdW-DF2_prefactor_over_the_top_at_300_°C_per_s": "1.1e+11", "log10_rate_constant_per_s": {"rev-vdW-DF2": [5.5, 6.5, 7.2], "r²SCAN+rVV10": [7.9, 8.4, 8.8], "optB88-vdW": [3.4, 4.7, 5.7], "RPBE": [0.5, 2.3, 3.6], "range": [7.4, 6.1, 5.2], "range_without_RPBE": [4.5, 3.7, 3.1]}}, "backward": {"rev-vdW-DF2_zero_point_change_to_the_top_eV": -0.01, "rev-vdW-DF2_prefactor_over_the_top_at_300_°C_per_s": "6.1e+12", "log10_rate_constant_per_s": {"rev-vdW-DF2": [6.2, 7.4, 8.2], "r²SCAN+rVV10": [5.8, 7.1, 7.9], "optB88-vdW": [5.4, 6.8, 7.7], "RPBE": [6.2, 7.4, 8.2], "range": [0.8, 0.6, 0.5], "range_without_RPBE": [0.8, 0.6, 0.5]}}, "from_the_gas": {"about": "Of an ideal gas that is trapped at every collision, and then either leaves or takes this step, on 15 sites a nm².", "collisions_per_site_and_s_at_10_Pa": [11000.0, 9700.0, 9000.0], "log10_chance_per_collision": {"rev-vdW-DF2": [-2.4, -2.9, -3.3], "r²SCAN+rVV10": [0.0, -0.4, -1.0], "optB88-vdW": [-3.9, -4.1, -4.3], "RPBE": [-15.6, -13.9, -12.6], "range": [15.6, 13.5, 11.6], "range_without_RPBE": [3.9, 3.7, 3.3]}}}, "in_rev-vdW-DF2": {"apart": {"CH3C(CH2)NH2*": "N to 1 Al", "CH3C(CH)NH2*": "C to 1 Al and 1 Ni; C to 1 Ni; N to 1 Al", "H*": "H to 1 Al and 2 Ni"}, "along_the_path": {"before": {"eV_against_the_top_on_the_structures_mesh": -0.59, "parting_C1–H2_Å": 1.1, "bonded": "C to 1 Al and 1 Ni; C to 1 Ni; N to 1 Al"}, "top": {"eV_against_the_top_on_the_structures_mesh": 0.0, "parting_C1–H2_Å": 1.73, "bonded": "C to 1 Al and 2 Ni; H to 1 Ni; C to 1 Ni; N to 1 Al"}, "after": {"eV_against_the_top_on_the_structures_mesh": -0.55, "parting_C1–H2_Å": 3.03, "bonded": "C to 1 Al and 2 Ni; H to 1 Al and 2 Ni; C to 1 Ni; N to 1 Al"}}, "at_the_top": {"bonds_to_the_slab_Å": {"C1–Ni(s)": [2.0, 2.07], "C1–Al(s)": [2.17], "H2–Ni(s)": [1.49], "C4–Ni(s)": [2.04], "N9–Al(s)": [2.02]}, "own_bonds_Å": {"C1–C4": 1.45, "C4–C5": 1.51, "C4–N9": 1.47}, "bader_charge_e": -0.91, "bader_charges_e": {"C1": -0.61, "C4": 0.17, "C5": 0.03, "N9": -1.2}, "work_function_eV": {"clean": 4.89, "with_it": 3.72}, "d_band_centre_of_the_bonded_atoms_when_clean_eV": -1.53, "largest_move_of_a_slab_atom_Å": 0.23, "wavenumbers_cm-1": "733i 133 138 187 232 274 317 347 401 488 505 544 644 776 851 966 989 1034 1063 1137 1202 1301 1357 1421 1431 1545 1845 2798 2889 2980 3019 3237 3332", "structure_Å": "C1 0.00 0.00 1.33; H2 1.45 0.93 1.50; H3 -0.71 0.58 1.96; C4 0.23 -1.30 1.91; C5 -0.55 -1.76 3.11; H6 -0.55 -2.86 3.19; H7 -1.60 -1.45 3.04; H8 -0.12 -1.35 4.04; N9 1.65 -1.67 1.94; H10 1.79 -2.65 2.24; H11 2.19 -1.06 2.57; Al(s) -1.38 0.87 -0.10; Ni(s) 1.22 0.90 0.02; Ni(s) -0.54 -1.52 0.03; Al(s) 2.17 -1.58 -0.01"}}, "notes": ["No barrier was sought between the gas and its adsorbed state."], "run_times": ["a search for a fragment's poses with the learned potential PET-MAD (75 atoms): 330 s on 16 vCPUs (AMD EPYC).", "a search for a step's saddles with the learned potential PET-MAD (75 atoms): 720 s on 16 vCPUs (Intel Xeon).", "rev-vdW-DF2 search for a saddle and its ends in our DFT code, with the learned potential PET-MAD choosing the steps (75 atoms): 277 s on 16 vCPUs (AMD EPYC).", "rev-vdW-DF2 relaxation of a slab in our DFT code (64 atoms): 23 s on 16 vCPUs (AMD EPYC).", "rev-vdW-DF2 single point on a slab in our DFT code, with a search for lower electronic states, 3 runs (64 to 75 atoms): 12 to 638 s each on 16 vCPUs (AMD EPYC, Intel Xeon).", "r²SCAN+rVV10 single point on a slab in our DFT code, with a search for lower electronic states, 2 runs (64 to 75 atoms): 68 to 146 s each on 16 vCPUs (AMD EPYC).", "optB88-vdW single point on a slab in our DFT code, with a search for lower electronic states, 2 runs (64 to 75 atoms): 25 to 44 s each on 16 vCPUs (AMD EPYC).", "RPBE single point on a slab in our DFT code, with a search for lower electronic states, 2 runs (64 to 75 atoms): 17 to 23 s each on 16 vCPUs (AMD EPYC).", "searches for saddles and their ends with a learned potential, and not DFT (75 atoms): 19 s on one shared H100.", "rev-vdW-DF2 force constants of an adsorbate by finite differences in our DFT code, 2 runs (75 atoms): 287 to 1,043 s each on 16 vCPUs (AMD EPYC, Intel Xeon)."]}